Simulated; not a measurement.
{"formula": "Li2ZnSe2", "space_group": "P3m1", "property": "orbital make-up of the electronic states", "method": {"name": "r²SCAN+rVV10, with Löwdin's projections of the states", "program": "our DFT code", "known_error": "In our tests on 61 crystals, our DFT code and VASP agreed within 0.05 eV on a centre and 1 point on a share nine times in ten, but another choice of orbitals often changes a share by 10 to 60% of itself, and typically moves a centre by 0.1 eV, or by 0.3 for an early metal's d and 0.7 for a metal's p."}, "notes": ["Our DFT code projects the states on free atoms' orbitals, made orthogonal by Löwdin's method, and our own script averages over energy, so counts and shares are approximate.", "A shell's centre is the mean energy of the middle 80% of its filled states, over all its element's atoms, and its marks are the means around their 10% and 90% points. Its count includes its share of the bonds, so a formally empty shell has one too.", "In our tests against measurement (in arXiv:1505.05245 and arXiv:2007.11150), r²SCAN put the d states of Zn and Cd 1.6 to 3.2 eV too high.", "Energies are from the valence-band top, and states are counted down to −17 eV. A shell may have gaps between its marks, so its centre is a mean and needn't be a level. Weight in a distant band can pull a mark far out, and the centre too.", "The shares of the highest filled and the lowest empty state are means over any states that are degenerate with them. Those within 0.3 eV can differ, since a flatter band nearby can outweigh that state.", "These states are calculated without spin–orbit coupling, which would split Se 4p.", "The remaining notes are on the crystal's structure and ground state.", "The gap in r²SCAN+rVV10 is typically 20 to 30% too narrow, by our tests."], "caution": "Some of these results are doubtful; see the notes after them.", "values": {"filled_shells": {"Zn 3d": {"electrons_per_atom": 10.0, "centre_eV": -6.44, "lower_mark_eV": -6.6, "upper_mark_eV": -6.2}, "Se 4p": {"electrons_per_atom": 5.3, "centre_eV": -1.99, "lower_mark_eV": -4.3, "upper_mark_eV": -0.7}}, "shares_within_0.3_eV_of_the_valence_band_top_percent": {"Se 4p": 96, "Zn 3d": 3, "the rest": 2}, "shares_within_0.3_eV_of_the_conduction_band_bottom_percent": {"Se 4p": 12, "the rest": 87}, "shares_of_the_highest_filled_state_percent": {"Se 4p": 96, "Zn 3d": 3, "the rest": 1}, "shares_of_the_lowest_empty_state_percent": {"Se 4p": 7, "the rest": 93}}, "structure": {"cell": {"a": 4.051, "c": 6.596}, "sites": [["Li", "1a", 0, 0, 0], ["Li", "1b", "1/3", "2/3", 0.3002], ["Zn", "1c", "2/3", "1/3", 0.7385], ["Se", "1a", 0, 0, 0.6034], ["Se", "1c", "2/3", "1/3", 0.112]], "relaxed_in": "r²SCAN+rVV10", "starting_structure": "a calculated one, made by putting other elements into a structure from the Materials Project or the Crystallography Open Database and relaxing it with the learned potential PET-OMat"}, "ground_state": {"method": "r²SCAN+rVV10", "program": "our DFT code", "energy_above_hull_meV_per_atom": 35, "magnetic_order": "none"}, "notes_on_the_results": {"notes": ["The rest of the states lies in shells that aren't named, such as most elements' outer s, or in no orbital, as between the atoms. At the conduction-band bottom it is so large that the named shells are a poor description. Most metals' empty p shells aren't projected on, so their neighbours' counts and shares take in part of that weight."]}, "run_times": {"this_property": ["Our DFT code, r²SCAN+rVV10 single point with density of states (5 atoms, 196 k-points, 2,304-point k-mesh for the density of states): 13 s on 16 vCPUs (Intel Xeon)."]}}